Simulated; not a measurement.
{"property": "core-level binding energies and their shifts (XPS)", "surface": "α-cristobalite SiO₂(101) with 2.4 OSiMe₃ and 2.4 OH per nm²", "species": "InCl3 (indium trichloride), adsorbed whole. Its In is bonded to 1 O of the surface. It accepts 1 hydrogen bond.", "structure_from": "r²SCAN+rVV10 in our DFT code relaxed it, after a search with a learned potential. It's the lowest structure found in which the adsorbate stays whole, and its reactions, which may lead lower, weren't searched for. In that functional it lies at -1.21 eV from the clean slab and the free adsorbate.", "series": ["Core levels after adsorption of the compounds MCl3 on α-cristobalite SiO₂(101) with 2.4 OSiMe₃ and 2.4 OH per nm², changing the central atom M", "Core levels after adsorption of InCl3 on the metals, nitrides and oxides that meet in selective deposition, changing the surface"], "slab": "The slab was cut from the bulk crystal, with two sheets of tetrahedra. Its lowest layers are held at the bulk's places, and their cut bonds are capped with H. Its top was annealed with the learned potential PET-MAD-S 1.6, and r²SCAN+rVV10 then chose among several forms. SiMe₃ took the place of H in half of the silanols. Here its cell has 64 O, 36 Si, 48 H, 12 C, In and 3 Cl in all, on 1.63 nm², which makes 0.61 of the added species per nm². The groups are crowded, and this is one of several ways to place them.", "definition": "A binding energy is the energy that takes one electron out of that atom's core shell, with the other electrons relaxed and the nuclei held, as in the main line of an X-ray photoelectron spectrum (XPS). It counts from the clean face's vacuum level, with the substrate's own lines held where they are on the clean face, as spectra are aligned in practice. A measured spectrum counts from the sample's Fermi level, and so lies several eV lower, so it's the distances between the lines here, the substrate's included, that compare with one. A shift is this line less the other, so that a positive one is a higher binding energy. Its initial-state part is the change in the depth of the shell's Kohn–Sham level without a hole, and its final-state part is the rest, which is negative where the hole is better screened. Satellites, multiplets and vibrations are left out.", "method": "Plane-wave PAW DFT in VASP 6.6.1, in r²SCAN, HSE06 and PBEsol, all on that one structure, with a cutoff of 450 eV, real-space projectors, Gaussian smearing of 0.05 eV, the Γ point, and the Coulomb kernel cut off across the vacuum. The PAW files are O, Si_GW, H, C, In_d and Cl_GW. Each energy is the difference of two self-consistent total energies, with and without the hole (ΔSCF). The hole is spherical and has no spin, and the rest of the core is frozen. The runs have no spin. The electron leaves the slab. Our own classical correction turns the thin slab, with a hole in every cell, into a thick solid with one hole. It treats the hole as a charge in a layered dielectric (after Komsa and Pasquarello, Phys. Rev. Lett. 110, 095505, 2013), whose permittivity is the slab's own answer to a field in r²SCAN. With a hole the bands' fillings are held, with few or no empty bands, so VASP's warnings of too few bands and of their order are expected. The energy is minimised until a step gains under 3 meV, or for at most 16 steps (twice, if those still gain over 30), in PBEsol from the ground state's orbitals, and then in each other functional from the last one's. That aims at the state which grows out of the ground state, though where the hole pulls an empty level down, electrons can drift into it. Charges are Bader's, from critic2, and count the hole's own. They're only a rough guide to a shift, since a hole makes its atom's basin swell, and the border between two atoms of one element moves easily. So a species' gain of Bader electrons overstates what the hole draws from the slab, most of all where its atom is bonded to the surface. A bond here is a distance within about 0.4 Å of the sum of two covalent radii.", "scale": "The calculation gives only differences, so each functional is made to match one measured line of each element, which no shift depends on: In 3d5/2 at 443.9 eV from the Fermi level in indium (as given by the X-Ray Data Booklet), with HSE06 made to match r²SCAN on InMe3 gas instead; Cl 2p3/2 at 207.39 eV in HCl gas (as given by Beach, 1985); O 1s at 539.9 eV in H2O gas (as given by Ozaki et al., 2016); Si 2p3/2 at 107.1 eV in SiH4 gas (our estimate from the 107.3 eV that Ozaki et al., 2016 give for Si 2p, which we take for the doublet's centre). ", "known_errors": "Our lab check was on OH, water and small molecules on oxides, half of them on TiO₂. r²SCAN missed 14 measured shifts between two lines of one element in one sample by 0.30 eV on average, or 11% of their mean size (HSE06 by 0.31 eV and PBEsol by 0.29 eV), and by 1.1 at most, and had the right sign in 14 of the 14 of 0.2 eV or more. It missed 4 distances between lines of unlike elements by 0.34 eV on average, or 0.16% (HSE06 by 0.26 eV and PBEsol by 0.53 eV), and by 0.5 at most. That met our own marks. It had no case like this one, with such a species on this sort of substrate, so these values' errors may be larger. The scale of In is set in a metallic crystal, and carries over to other materials less well. On such scales r²SCAN's binding energies of gases were off from measurements by -0.1 to +0.1 eV for Sn, -1.2 to -0.3 eV for Ti, -1.1 to -0.3 eV for Cr, +0.3 to +0.4 eV for Fe and +0.2 to +0.9 eV for Co (at most 0.3%), and no other element was tested. A distance between such a line and another element's has that error too, and shifts between like compounds should be surer. On the molecules by which we chose the PAW files, r²SCAN's shifts differed on average from those of all-electron PySCF, whose whole core relaxes, by 0.04 eV for In (2%; 3 molecules; 0.08 eV in the final-state part alone), 0.09 eV for Cl (3%; 7 molecules; 0.03 eV in the final-state part alone), 0.03 eV for O (2%; 8 molecules; 0.05 eV in the final-state part alone) and 0.18 eV for Si (7%; 6 molecules; 0.11 eV in the final-state part alone). In tests on a few insulators and semiconductors, a line moved by 0.03 eV on average and 0.16 at most with the holes twice as far apart, at the same coverage (21 holes, in PBEsol); by 0.03 eV on average and 0.10 at most with a thicker slab (9 holes, in PBEsol); by 0.01 eV on average and 0.08 at most with a finer k-mesh (15 holes, in PBEsol); by 0.03 eV on average and 0.13 at most with a cutoff of 600 eV and exact projectors (9 holes, in r²SCAN). Between our thin slabs of one compound, the distance of the substrate's own lines from each other varies by up to about 0.4 eV (0.7 in SrTiO₃). No shift of a surface species from a free molecule was checked against measurements, and such a one also has the error of the face's vacuum level. The lines are for this coverage, and include the field of the species in the other cells. In three PBEsol tests outside metals, a quarter of the coverage moved a line by 0.14 to 0.37 eV, or 14 to 27% of the species' change to the vacuum level. A line also depends on its structure: bonds 0.02 Å shorter moved one molecule's Hf 4f by 0.22 eV.", "substrate": {"about": "Its own lines are of a hole on one atom near the clean slab's middle, which is only 7 Å under its outermost atoms, moved by their initial-state shifts to the mean of that element's atoms there.", "binding_energy_eV": {"Si 2p3/2": {"r²SCAN": 107.84, "HSE06": 107.87, "PBEsol": 107.58}, "O 1s": {"r²SCAN": 537.27, "HSE06": 537.23, "PBEsol": 537.22}}, "electronic_permittivity_in_the_slab's_middle_in_r²SCAN": 2.2, "change_of_the_vacuum_level_from_the_clean_face's_in_r²SCAN_eV": 0.46}, "lines": [{"line": "In 3d5/2", "atom": "In1", "which_is": "In in InCl3, bonded to 3 Cl, and to O of the surface", "atoms_like_it_with_itself": 1, "bond_lengths_ang": {"Cl": [2.32, 2.32, 2.34], "surface O": [2.23]}, "height_over_the_clean_face's_outermost_heavy_atom_ang": -1.5, "binding_energy_eV": {"r²SCAN": 451.1, "HSE06": 451.12, "PBEsol": 450.91}, "shifts": [{"from": "free InCl3's In bonded to 3 Cl", "eV": {"r²SCAN": -2.19, "HSE06": -2.21, "PBEsol": -2.25}, "initial-state_part_in_r²SCAN_eV": -1.26, "final-state_part_in_r²SCAN_eV": -0.93}], "in_r²SCAN": {"bader_charge_without_and_with_the_hole_e": [1.67, 2.06], "species'_gain_of_bader_electrons_with_the_hole": 0.16, "correction_for_the_hole's_images_already_included_eV": 2.15}}, {"line": "Cl 2p3/2", "atom": "Cl2", "which_is": "Cl in InCl3, bonded to In", "atoms_like_it_with_itself": 3, "bond_lengths_ang": {"In": [2.32]}, "height_over_the_clean_face's_outermost_heavy_atom_ang": -0.2, "binding_energy_eV": {"r²SCAN": 204.01, "HSE06": 203.99, "PBEsol": 203.99}, "shifts": [{"from": "free InCl3's Cl bonded to In", "eV": {"r²SCAN": -1.92, "HSE06": -1.93, "PBEsol": -1.97}, "initial-state_part_in_r²SCAN_eV": -1.1, "final-state_part_in_r²SCAN_eV": -0.82}], "in_r²SCAN": {"bader_charge_without_and_with_the_hole_e": [-0.57, 0.12], "species'_gain_of_bader_electrons_with_the_hole": 0.12, "range_of_the_like_atoms'_initial-state_shifts_from_this_one_eV": [-0.13, 0.21], "correction_for_the_hole's_images_already_included_eV": 2.2}}, {"line": "O 1s", "atom": "O3", "which_is": "surface O bonded to H and Si, and to In of the species", "atoms_like_it_with_itself": 1, "bond_lengths_ang": {"H": [0.97], "Si": [1.68], "species In": [2.23]}, "height_over_the_clean_face's_outermost_heavy_atom_ang": -3.4, "binding_energy_eV": {"r²SCAN": 539.03, "HSE06": 539.01, "PBEsol": 538.86}, "shifts": [{"from": "the substrate's own line", "eV": {"r²SCAN": 1.76, "HSE06": 1.78, "PBEsol": 1.64}, "initial-state_part_in_r²SCAN_eV": 1.77, "final-state_part_in_r²SCAN_eV": -0.01}], "in_r²SCAN": {"bader_charge_without_and_with_the_hole_e": [-1.46, -0.95], "correction_for_the_hole's_images_already_included_eV": 2.08}}], "agreement_of_the_functionals": {"shifts_whose_sign_they_agree_on": 3, "shifts_whose_sign_they_disagree_on": 0, "their_mean_span": "0.08 eV, or 4% of the shifts' mean size"}, "clean_face's_top_atoms'_binding_energies_in_r²SCAN_eV": ["O bonded to H and Si, 3.3 Å deep: 537.76", "O bonded to 2 Si, 2.7 Å deep: 536.72"], "structure": {"about": "In Å, with z along the outward normal. The atoms with lines are numbered, and the rest of the species and the slab's nearest atoms follow.", "cell_ang": [[12.857, 0.0, 0.0], [-2.052, 12.692, 0.0], [0.0, 0.0, 23.0]], "atoms": ["In1 0.00 0.00 0.00", "Cl2 -1.02 1.68 1.23", "O3 0.30 1.11 -1.91", "Cl -1.48 -1.58 -0.85", "Cl 2.13 -0.86 0.45", "H 0.04 2.05 -1.87", "Si 0.39 0.42 -3.44", "H 3.48 -1.60 -1.50", "O 1.11 -0.99 -3.20", "O 1.27 1.41 -4.35", "O -1.07 0.21 -4.05", "H -3.13 -1.02 1.26", "H 1.94 1.94 0.75", "H -0.37 -3.30 1.16", "H -3.69 -3.26 -0.02", "H 5.07 -0.46 0.01", "H 0.07 4.49 1.76", "H 1.74 3.38 -0.28", "O -3.42 -0.27 -2.96", "O 0.76 3.84 -3.53", "H 2.19 -4.09 0.23", "O -2.29 -3.46 -3.38", "H 4.31 1.07 1.95", "O 0.27 -3.49 -2.90", "O -1.39 -4.85 -1.29", "O -2.53 2.21 -3.27", "O 4.17 -2.16 -1.87", "Si 1.87 2.92 -4.28", "Si -1.10 -4.36 -2.77"]}, "run_times": ["the ground state of a slab in VASP, in PBEsol and then r²SCAN and then HSE06, with its answer to a field (164 atoms): 1,802 s on 16 vCPUs (Intel Xeon).", "a core hole of a slab in VASP, in PBEsol and then r²SCAN and then HSE06, 3 runs (164 atoms): 851 to 1,566 s each on 16 vCPUs (AMD EPYC, Intel Xeon)."]}